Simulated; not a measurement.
{"formula": "YHfAg4", "space_group": "P4/mmm", "property": "Bader charges", "method": {"name": "r²SCAN, with Bader's analysis of the density", "program": "our DFT code", "known_error": "In our tests on over 100 crystals, our DFT code's and VASP's mean charges of an element differed by 0.01 e in the median, and by about 0.3 e at most, in perchlorates, where our DFT code's match a calculation with all the electrons."}, "notes": ["Sites are numbered by element in the order of the structure's list, and are given only where an element's atoms differ by 0.05 e or more.", "A Bader charge is not an oxidation state: in a salt it's usually smaller, and in an alloy it also counts how the atoms share the space.", "Our own script averages the atoms' charges, and gives any maximum of the density on a bond between two like atoms of a non-metal or metalloid to those atoms.", "Electrons between the atoms, as in an electride, count as an atom's unless the density has a maximum there.", "The values leave out spin–orbit coupling."], "caution": "The crystal's structure or ground state is in some doubt; see the notes after the results.", "values": {"mean_charges_e": {"Y": 1.65, "Hf": 1.55, "Ag": -0.8}, "charges_of_unlike_sites_e": {"Ag1": -0.75, "Ag2": -0.85}, "mean_basin_volumes_Å3": {"Y": 15.5, "Hf": 15.5, "Ag": 21.8}}, "structure": {"cell": {"a": 3.598, "c": 9.138}, "sites": [["Y", "1a", 0, 0, 0], ["Hf", "1d", 0.5, 0.5, 0.5], ["Ag", "2g", 0, 0, 0.3382], ["Ag", "2h", 0.5, 0.5, 0.1827]], "relaxed_in": "r²SCAN", "starting_structure": "a calculated one from the Open Quantum Materials Database"}, "ground_state": {"method": "r²SCAN", "program": "our DFT code", "energy_above_hull_meV_per_atom": 66, "magnetic_order": "antiferromagnetic", "kind_of_order_is_decided_in_this_method": false}, "notes_on_the_results": {"notes": ["The remaining notes are on the crystal's structure and ground state.", "The magnetic order is undecided, since the lowest states are too close to rank with confidence. DFT often gives a metal weak moments that the real one lacks, so this one's may not be real."]}, "run_times": {"this_property": ["Our DFT code, r²SCAN single point with Bader charges (12 atoms, 392 k-points, spin-polarised): 59 s on 16 vCPUs (AMD EPYC)."]}}